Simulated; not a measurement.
{"series": "On SnF₄(001), one Sn atom takes one CH₃COO after another", "what_changes": "their number", "about": "These values are gathered from the members' own records, and the series may have further members that aren't given here. A pair of members is compared in the methods that have both. The methods disagree on it if two put it in opposite orders, each by more than any stated margin, and it's otherwise too close to tell if one is within that margin. Signs are counted likewise. A percentage is null where the mean size is within the margin. Agreement between methods doesn't show that they're right.", "quantities": [{"quantity": "the energy to take up the last ligand from its acid, in eV", "methods_and_checks": ["A model of a step in thermal atomic layer etching. Materials and reagents are varied systematically, so this pair needn't be a known or workable etch. Each value is the energy of its equation's right side less the left, so a large positive one is a very unfavourable step. What isn't in square brackets is a gas. Each gas is the one written molecule, though some would condense or form dimers, as those of Al and Ga do strongly. Plane-wave PAW DFT, with no zero-point terms. Learned potentials proposed the structures, r²SCAN+rVV10 converged them, and any other method is a single point on those. RPBE has no dispersion term, so can put a state that dispersion binds, as it does a large adsorbed molecule, far too high. This sort missed our check against the temperatures at which chlorosilanes and TiCl₄ begin to etch fluoride powders, which tests only an order. Over 17 cases, the energy of an atom's whole removal from one flat face in r²SCAN+rVV10 put 28 of 38 like pairs (74%) in the measured order, where the mark was 75% and chance gives 50%. Those cases rest on seven slabs, and no other ligand or sort of surface was tested. With two or more ligands on the atom, one search alone can miss a far lower form. "], "members": [{"member": "1", "note": "[surface] + CH₃COOH → [Sn with 1 CH₃COO] + HF.", "r²SCAN+rVV10": -0.25, "HSE06-D3(BJ)": -0.13, "rev-vdW-DF2": -0.33, "RPBE": 0.09, "ωB97M-V": -0.26}, {"member": "2", "note": "[Sn with 1 CH₃COO] + CH₃COOH → [Sn with 2 CH₃COO] + HF.", "r²SCAN+rVV10": 0.04, "HSE06-D3(BJ)": 0.15, "rev-vdW-DF2": 0.07, "RPBE": 0.68, "ωB97M-V": 0.0}, {"member": "3", "note": "[Sn with 2 CH₃COO] + CH₃COOH → [Sn with 3 CH₃COO] + HF. With 3 CH₃COO, the Sn atom has moved 2.3 Å from its site, and is already partly removed.", "r²SCAN+rVV10": -0.01, "HSE06-D3(BJ)": -0.15, "rev-vdW-DF2": -0.04, "RPBE": -0.01, "ωB97M-V": -0.04}, {"member": "4", "note": "[Sn with 3 CH₃COO] + CH₃COOH → [Sn with 4 CH₃COO] + HF. With 3 CH₃COO, the Sn atom has moved 2.3 Å from its site, and is already partly removed. With 4 CH₃COO, the Sn atom has moved 3.0 Å from its site, and is already partly removed.", "r²SCAN+rVV10": -0.1, "HSE06-D3(BJ)": -0.2, "rev-vdW-DF2": -0.12, "RPBE": 0.21, "ωB97M-V": -0.18}], "agreement": {"margin": 0.03, "all methods but RPBE": {"on_each_member's_sign": {"agree": 2, "disagree": 0, "too_close_to_tell": 2}, "on_each_pair's_order": {"agree": 4, "disagree": 1, "too_close_to_tell": 1}}, "all methods": {"on_each_member's_sign": {"agree": 0, "disagree": 2, "too_close_to_tell": 2}, "on_each_pair's_order": {"agree": 3, "disagree": 3}}, "HSE06-D3(BJ) against r²SCAN+rVV10": {"on_each_member's_sign": {"agree": 3, "disagree": 0, "too_close_to_tell": 1}, "on_each_pair's_order": {"agree": 4, "disagree": 1, "too_close_to_tell": 1}, "mean_difference": -0.0025, "mean_absolute_difference_as_percent_of_the_mean_size": 117.5, "mean_absolute_difference_in_changes_between_members_as_percent_of_their_mean_size": 103.1}, "rev-vdW-DF2 against r²SCAN+rVV10": {"on_each_member's_sign": {"agree": 3, "disagree": 0, "too_close_to_tell": 1}, "on_each_pair's_order": {"agree": 6, "disagree": 0}, "mean_difference": -0.025, "mean_absolute_difference_as_percent_of_the_mean_size": 40.0, "mean_absolute_difference_in_changes_between_members_as_percent_of_their_mean_size": 35.4}, "ωB97M-V against r²SCAN+rVV10": {"on_each_member's_sign": {"agree": 2, "disagree": 0, "too_close_to_tell": 2}, "on_each_pair's_order": {"agree": 6, "disagree": 0}, "mean_difference": -0.04, "mean_absolute_difference_as_percent_of_the_mean_size": 40.0, "mean_absolute_difference_in_changes_between_members_as_percent_of_their_mean_size": 22.9}, "RPBE against r²SCAN+rVV10": {"on_each_member's_sign": {"agree": 1, "disagree": 2, "too_close_to_tell": 1}, "on_each_pair's_order": {"agree": 4, "disagree": 2}, "mean_difference": 0.323, "mean_absolute_difference_as_percent_of_the_mean_size": 322.5, "mean_absolute_difference_in_changes_between_members_as_percent_of_their_mean_size": 203.1}}}, {"quantity": "the energy for the atom to leave with its ligands, in eV", "methods_and_checks": ["A model of a step in thermal atomic layer etching. Materials and reagents are varied systematically, so this pair needn't be a known or workable etch. Each value is the energy of its equation's right side less the left, so a large positive one is a very unfavourable step. What isn't in square brackets is a gas. Each gas is the one written molecule, though some would condense or form dimers, as those of Al and Ga do strongly. Plane-wave PAW DFT, with no zero-point terms. Learned potentials proposed the structures, r²SCAN+rVV10 converged them, and any other method is a single point on those. RPBE has no dispersion term, so can put a state that dispersion binds, as it does a large adsorbed molecule, far too high. This sort missed our check against the temperatures at which chlorosilanes and TiCl₄ begin to etch fluoride powders, which tests only an order. Over 17 cases, the energy of an atom's whole removal from one flat face in r²SCAN+rVV10 put 28 of 38 like pairs (74%) in the measured order, where the mark was 75% and chance gives 50%. Those cases rest on seven slabs, and no other ligand or sort of surface was tested. With two or more ligands on the atom, one search alone can miss a far lower form. "], "members": [{"member": "1", "note": "[Sn with 1 CH₃COO] → [vacancy] + SnF₃(CH₃COO).", "r²SCAN+rVV10": 4.46, "HSE06-D3(BJ)": 3.87, "rev-vdW-DF2": 3.31, "RPBE": 1.25, "ωB97M-V": 4.25}, {"member": "2", "note": "[Sn with 2 CH₃COO] → [vacancy] + SnF₂(CH₃COO)₂.", "r²SCAN+rVV10": 4.01, "HSE06-D3(BJ)": 3.37, "rev-vdW-DF2": 2.91, "RPBE": 0.44, "ωB97M-V": 3.88}, {"member": "3", "note": "[Sn with 3 CH₃COO] → [vacancy] + SnF(CH₃COO)₃. With 3 CH₃COO, the Sn atom has moved 2.3 Å from its site, and is already partly removed.", "r²SCAN+rVV10": 3.98, "HSE06-D3(BJ)": 3.54, "rev-vdW-DF2": 2.95, "RPBE": 0.67, "ωB97M-V": 3.9}, {"member": "4", "note": "[Sn with 4 CH₃COO] → [vacancy] + Sn(CH₃COO)₄. With 4 CH₃COO, the Sn atom has moved 3.0 Å from its site, and is already partly removed.", "r²SCAN+rVV10": 4.16, "HSE06-D3(BJ)": 3.89, "rev-vdW-DF2": 3.18, "RPBE": 0.78, "ωB97M-V": 4.18}], "agreement": {"margin": 0.03, "all methods but RPBE": {"on_each_member's_sign": {"agree": 4, "disagree": 0}, "on_each_pair's_order": {"agree": 4, "disagree": 0, "too_close_to_tell": 2}}, "all methods": {"on_each_member's_sign": {"agree": 4, "disagree": 0}, "on_each_pair's_order": {"agree": 4, "disagree": 0, "too_close_to_tell": 2}}, "HSE06-D3(BJ) against r²SCAN+rVV10": {"on_each_member's_sign": {"agree": 4, "disagree": 0}, "on_each_pair's_order": {"agree": 4, "disagree": 0, "too_close_to_tell": 2}, "mean_difference": -0.485, "mean_absolute_difference_as_percent_of_the_mean_size": 11.7, "mean_absolute_difference_in_changes_between_members_as_percent_of_their_mean_size": 79.2}, "rev-vdW-DF2 against r²SCAN+rVV10": {"on_each_member's_sign": {"agree": 4, "disagree": 0}, "on_each_pair's_order": {"agree": 5, "disagree": 0, "too_close_to_tell": 1}, "mean_difference": -1.06, "mean_absolute_difference_as_percent_of_the_mean_size": 25.6, "mean_absolute_difference_in_changes_between_members_as_percent_of_their_mean_size": 36.5}, "ωB97M-V against r²SCAN+rVV10": {"on_each_member's_sign": {"agree": 4, "disagree": 0}, "on_each_pair's_order": {"agree": 5, "disagree": 0, "too_close_to_tell": 1}, "mean_difference": -0.1, "mean_absolute_difference_as_percent_of_the_mean_size": 2.6, "mean_absolute_difference_in_changes_between_members_as_percent_of_their_mean_size": 46.5}, "RPBE against r²SCAN+rVV10": {"on_each_member's_sign": {"agree": 4, "disagree": 0}, "on_each_pair's_order": {"agree": 5, "disagree": 0, "too_close_to_tell": 1}, "mean_difference": -3.37, "mean_absolute_difference_as_percent_of_the_mean_size": 81.1, "mean_absolute_difference_in_changes_between_members_as_percent_of_their_mean_size": 72.3}}}, {"quantity": "the energy of the whole removal from this site, in eV", "methods_and_checks": ["A model of a step in thermal atomic layer etching. Materials and reagents are varied systematically, so this pair needn't be a known or workable etch. Each value is the energy of its equation's right side less the left, so a large positive one is a very unfavourable step. What isn't in square brackets is a gas. Each gas is the one written molecule, though some would condense or form dimers, as those of Al and Ga do strongly. Plane-wave PAW DFT, with no zero-point terms. Learned potentials proposed the structures, r²SCAN+rVV10 converged them, and any other method is a single point on those. RPBE has no dispersion term, so can put a state that dispersion binds, as it does a large adsorbed molecule, far too high. This sort missed our check against the temperatures at which chlorosilanes and TiCl₄ begin to etch fluoride powders, which tests only an order. Over 17 cases, the energy of an atom's whole removal from one flat face in r²SCAN+rVV10 put 28 of 38 like pairs (74%) in the measured order, where the mark was 75% and chance gives 50%. Those cases rest on seven slabs, and no other ligand or sort of surface was tested. With two or more ligands on the atom, one search alone can miss a far lower form. "], "members": [{"member": "1", "note": "[surface] + CH₃COOH → [vacancy] + SnF₃(CH₃COO) + HF.", "r²SCAN+rVV10": 4.2, "HSE06-D3(BJ)": 3.74, "rev-vdW-DF2": 2.98, "RPBE": 1.34, "ωB97M-V": 3.99}, {"member": "2", "note": "[surface] + 2 CH₃COOH → [vacancy] + SnF₂(CH₃COO)₂ + 2 HF.", "r²SCAN+rVV10": 3.8, "HSE06-D3(BJ)": 3.4, "rev-vdW-DF2": 2.65, "RPBE": 1.21, "ωB97M-V": 3.62}, {"member": "3", "note": "[surface] + 3 CH₃COOH → [vacancy] + SnF(CH₃COO)₃ + 3 HF.", "r²SCAN+rVV10": 3.77, "HSE06-D3(BJ)": 3.42, "rev-vdW-DF2": 2.65, "RPBE": 1.43, "ωB97M-V": 3.6}, {"member": "4", "note": "[surface] + 4 CH₃COOH → [vacancy] + Sn(CH₃COO)₄ + 4 HF.", "r²SCAN+rVV10": 3.85, "HSE06-D3(BJ)": 3.56, "rev-vdW-DF2": 2.75, "RPBE": 1.76, "ωB97M-V": 3.7}], "agreement": {"margin": 0.03, "all methods but RPBE": {"on_each_member's_sign": {"agree": 4, "disagree": 0}, "on_each_pair's_order": {"agree": 5, "disagree": 0, "too_close_to_tell": 1}}, "all methods": {"on_each_member's_sign": {"agree": 4, "disagree": 0}, "on_each_pair's_order": {"agree": 3, "disagree": 2, "too_close_to_tell": 1}}, "HSE06-D3(BJ) against r²SCAN+rVV10": {"on_each_member's_sign": {"agree": 4, "disagree": 0}, "on_each_pair's_order": {"agree": 5, "disagree": 0, "too_close_to_tell": 1}, "mean_difference": -0.375, "mean_absolute_difference_as_percent_of_the_mean_size": 9.6, "mean_absolute_difference_in_changes_between_members_as_percent_of_their_mean_size": 41.8}, "rev-vdW-DF2 against r²SCAN+rVV10": {"on_each_member's_sign": {"agree": 4, "disagree": 0}, "on_each_pair's_order": {"agree": 5, "disagree": 0, "too_close_to_tell": 1}, "mean_difference": -1.15, "mean_absolute_difference_as_percent_of_the_mean_size": 29.4, "mean_absolute_difference_in_changes_between_members_as_percent_of_their_mean_size": 29.1}, "ωB97M-V against r²SCAN+rVV10": {"on_each_member's_sign": {"agree": 4, "disagree": 0}, "on_each_pair's_order": {"agree": 5, "disagree": 0, "too_close_to_tell": 1}, "mean_difference": -0.177, "mean_absolute_difference_as_percent_of_the_mean_size": 4.5, "mean_absolute_difference_in_changes_between_members_as_percent_of_their_mean_size": 14.2}, "RPBE against r²SCAN+rVV10": {"on_each_member's_sign": {"agree": 4, "disagree": 0}, "on_each_pair's_order": {"agree": 3, "disagree": 2, "too_close_to_tell": 1}, "mean_difference": -2.47, "mean_absolute_difference_as_percent_of_the_mean_size": 63.3, "mean_absolute_difference_in_changes_between_members_as_percent_of_their_mean_size": 191.0}}}, {"quantity": "the energy of the whole removal from the bulk crystal, in eV", "methods_and_checks": ["A model of a step in thermal atomic layer etching. Materials and reagents are varied systematically, so this pair needn't be a known or workable etch. Each value is the energy of its equation's right side less the left, so a large positive one is a very unfavourable step. What isn't in square brackets is a gas. Each gas is the one written molecule, though some would condense or form dimers, as those of Al and Ga do strongly. Plane-wave PAW DFT, with no zero-point terms. Learned potentials proposed the structures, r²SCAN+rVV10 converged them, and any other method is a single point on those. RPBE has no dispersion term, so can put a state that dispersion binds, as it does a large adsorbed molecule, far too high. This sort missed our check against the temperatures at which chlorosilanes and TiCl₄ begin to etch fluoride powders, which tests only an order. Over 17 cases, the energy of an atom's whole removal from one flat face in r²SCAN+rVV10 put 28 of 38 like pairs (74%) in the measured order, where the mark was 75% and chance gives 50%. Those cases rest on seven slabs, and no other ligand or sort of surface was tested. With two or more ligands on the atom, one search alone can miss a far lower form. "], "members": [{"member": "1", "note": "[Sn's share of the crystal] + CH₃COOH → SnF₃(CH₃COO) + HF.", "r²SCAN+rVV10": 1.77, "HSE06-D3(BJ)": 1.44, "rev-vdW-DF2": 1.17, "RPBE": 0.16, "ωB97M-V": 1.66}, {"member": "2", "note": "[Sn's share of the crystal] + 2 CH₃COOH → SnF₂(CH₃COO)₂ + 2 HF.", "r²SCAN+rVV10": 1.37, "HSE06-D3(BJ)": 1.1, "rev-vdW-DF2": 0.84, "RPBE": 0.04, "ωB97M-V": 1.28}, {"member": "3", "note": "[Sn's share of the crystal] + 3 CH₃COOH → SnF(CH₃COO)₃ + 3 HF.", "r²SCAN+rVV10": 1.34, "HSE06-D3(BJ)": 1.12, "rev-vdW-DF2": 0.84, "RPBE": 0.26, "ωB97M-V": 1.27}, {"member": "4", "note": "[Sn's share of the crystal] + 4 CH₃COOH → Sn(CH₃COO)₄ + 4 HF.", "r²SCAN+rVV10": 1.42, "HSE06-D3(BJ)": 1.26, "rev-vdW-DF2": 0.94, "RPBE": 0.59, "ωB97M-V": 1.37}], "agreement": {"margin": 0.03, "all methods but RPBE": {"on_each_member's_sign": {"agree": 4, "disagree": 0}, "on_each_pair's_order": {"agree": 5, "disagree": 0, "too_close_to_tell": 1}}, "all methods": {"on_each_member's_sign": {"agree": 4, "disagree": 0}, "on_each_pair's_order": {"agree": 3, "disagree": 2, "too_close_to_tell": 1}}, "HSE06-D3(BJ) against r²SCAN+rVV10": {"on_each_member's_sign": {"agree": 4, "disagree": 0}, "on_each_pair's_order": {"agree": 5, "disagree": 0, "too_close_to_tell": 1}, "mean_difference": -0.245, "mean_absolute_difference_as_percent_of_the_mean_size": 16.6, "mean_absolute_difference_in_changes_between_members_as_percent_of_their_mean_size": 41.8}, "rev-vdW-DF2 against r²SCAN+rVV10": {"on_each_member's_sign": {"agree": 4, "disagree": 0}, "on_each_pair's_order": {"agree": 5, "disagree": 0, "too_close_to_tell": 1}, "mean_difference": -0.528, "mean_absolute_difference_as_percent_of_the_mean_size": 35.8, "mean_absolute_difference_in_changes_between_members_as_percent_of_their_mean_size": 29.1}, "ωB97M-V against r²SCAN+rVV10": {"on_each_member's_sign": {"agree": 4, "disagree": 0}, "on_each_pair's_order": {"agree": 5, "disagree": 0, "too_close_to_tell": 1}, "mean_difference": -0.08, "mean_absolute_difference_as_percent_of_the_mean_size": 5.4, "mean_absolute_difference_in_changes_between_members_as_percent_of_their_mean_size": 14.9}, "RPBE against r²SCAN+rVV10": {"on_each_member's_sign": {"agree": 4, "disagree": 0}, "on_each_pair's_order": {"agree": 3, "disagree": 2, "too_close_to_tell": 1}, "mean_difference": -1.21, "mean_absolute_difference_as_percent_of_the_mean_size": 82.2, "mean_absolute_difference_in_changes_between_members_as_percent_of_their_mean_size": 193.3}}}]}